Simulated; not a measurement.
{"series": "Mo through sheets with one metal vacancy", "what_changes": "the sheet", "about": "These values are gathered from the members' own records, and the series may have further members that aren't given here. A pair of members is compared in the methods that have both. The methods disagree on it if two put it in opposite orders, each by more than any stated margin, and it's otherwise too close to tell if one is within that margin. Signs are counted likewise. A percentage is null where the mean size is within the margin. Agreement between methods doesn't show that they're right.", "quantities": [{"quantity": "the barrier for one neutral atom to pass through, from where it lands on the upper face (0 where it falls into the opening; a low one can hide a deep trap, as it leaves out the energy to get away), in eV", "methods_and_checks": ["Plane-wave PAW DFT in our DFT code, on a neutral, free-standing sheet. r²SCAN+rVV10 (in TaS₂ and NbS₂, rev-vdW-DF2) relaxed the minima and paths, which the learned potential PET-MAD-S 1.6 proposed, and the other functionals are single points at its structures. The barriers are unchecked, as we found no measured one for a metal's passage through a known opening. Against related measurements, mostly on supported sheets or bulk crystals, r²SCAN+rVV10 missed two of our marks. Taking a top under the free atom's energy plus 0.3 eV as passable, it gave 4 of 5 reported outcomes (3 of them inferred with DFT's help), but not the only one that was blocked, Au at bilayer silica. For K on graphene it gave a binding 46% (0.46 eV) stronger, and a height just over 7% lower, than those on graphite, against marks of 25% and 7%. It met our marks on 6 bond lengths in graphene's holes (1.2% off on average; 4 are EXAFS fits of N-doped carbon powders) and on adatoms' sites and magnetism (5 of 6 right, but not Co's site). The search can miss a lower path or minimum. A second one, with other random starts and twice the effort, moved 5 of 58 random cases' barriers by over 0.1 eV: one down by 0.4 eV (53%), and four up by 8 to 14%. Another learned potential led DFT to a barrier over 0.1 eV lower in 2 of 27 (by 4 to 5%), and to such a deeper minimum in 1 of 28 (by 7% of its binding). Cells about twice as large moved 10 barriers by 0.05 eV on average (1.5% of their mean, but 45% of the smallest), and their binding energies by up to 7%, though the cases that depend most on the k-mesh weren't among them. In 4 cases VASP, on the same structures, differed by up to 0.02 eV in the barrier (at most 8%) and up to 0.13 eV in the binding energy (29% of that one)."], "members": [{"member": "monolayer 1H-MoSe₂", "note": "A trap lies on the path, out of which the atom has to climb about 7.6 eV in r²SCAN+rVV10, more than the barrier from above. A negative barrier means that those single points put the top's structure under the landing's, so that they show no barrier at that structure. In r²SCAN+rVV10 the opening holds the atom 11.2 eV more tightly than the perfect sheet does, so getting away costs more than passing.", "r²SCAN+rVV10": 0.02, "HSE06+rVV10": -0.05, "rev-vdW-DF2": 0.05, "RPBE": 0.05}, {"member": "monolayer 1H-MoS₂", "note": "From above the atom relaxes as far as it does from below, so no barrier was found on the way in. What holds it back is the depth of its minimum. Another drop stopped further out, at a height of 2.2 Å and 7.9 eV higher in r²SCAN+rVV10, and the hop in from there wasn't climbed. In r²SCAN+rVV10 the opening holds the atom 12.4 eV more tightly than the perfect sheet does, so getting away costs more than passing.", "r²SCAN+rVV10": 0.0}, {"member": "monolayer 1H-MoTe₂", "note": "A trap lies on the path, out of which the atom has to climb about 6.9 eV in r²SCAN+rVV10, more than the barrier from above. In r²SCAN+rVV10 the opening holds the atom 8.8 eV more tightly than the perfect sheet does, so getting away costs more than passing.", "r²SCAN+rVV10": 0.25, "HSE06+rVV10": 0.13, "rev-vdW-DF2": 0.36, "RPBE": 0.36}, {"member": "monolayer 1H-TaS₂", "note": "From above the atom relaxes as far as it does from below, so no barrier was found on the way in. What holds it back is the depth of its minimum. Another drop stopped further out, at a height of 2.2 Å and 5.8 eV higher in rev-vdW-DF2, and the hop in from there wasn't climbed. In rev-vdW-DF2 the opening holds the atom 6.7 eV more tightly than the perfect sheet does, so getting away costs more than passing.", "rev-vdW-DF2": 0.0}, {"member": "monolayer 1H-WSe₂", "note": "A trap lies on the path, out of which the atom has to climb about 8.0 eV in r²SCAN+rVV10, more than the barrier from above. On the way from below the atom meets a trap, out of which it has to climb about 8.0 eV in r²SCAN+rVV10, more than the barrier from that side. A negative barrier means that those single points put the top's structure under the landing's, so that they show no barrier at that structure. In r²SCAN+rVV10 the opening holds the atom 11.3 eV more tightly than the perfect sheet does, so getting away costs more than passing.", "r²SCAN+rVV10": 0.01, "HSE06+rVV10": -0.04, "rev-vdW-DF2": 0.03, "RPBE": 0.03}, {"member": "monolayer 1H-WS₂", "note": "From above the atom relaxes as far as it does from below, so no barrier was found on the way in. What holds it back is the depth of its minimum. In r²SCAN+rVV10 the opening holds the atom 12.3 eV more tightly than the perfect sheet does, so getting away costs more than passing.", "r²SCAN+rVV10": 0.0}, {"member": "monolayer 1T-PtSe₂", "note": "A trap lies on the path, out of which the atom has to climb about 2.5 eV in r²SCAN+rVV10, more than the barrier from above. On the way from below the atom meets a trap, out of which it has to climb about 5.7 eV in r²SCAN+rVV10, more than the barrier from that side. The finer k-mesh moved r²SCAN+rVV10's binding energy from 8.49 to 8.87 eV, so it probably depends on the cell's size too.", "r²SCAN+rVV10": 0.29, "HSE06+rVV10": 0.44, "rev-vdW-DF2": 0.15, "RPBE": 0.19}], "agreement": {"margin": 0.1, "all methods": {"on_each_member's_sign": {"agree": 2, "disagree": 0, "too_close_to_tell": 2}, "on_each_pair's_order": {"agree": 3, "disagree": 1, "too_close_to_tell": 2}}, "rev-vdW-DF2 against r²SCAN+rVV10": {"on_each_member's_sign": {"agree": 2, "disagree": 0, "too_close_to_tell": 2}, "on_each_pair's_order": {"agree": 3, "disagree": 0, "too_close_to_tell": 3}, "mean_difference": 0.005, "mean_absolute_difference_as_percent_of_the_mean_size": 52.6, "mean_absolute_difference_in_changes_between_members_as_percent_of_their_mean_size": 71.0}, "HSE06+rVV10 against r²SCAN+rVV10": {"on_each_member's_sign": {"agree": 2, "disagree": 0, "too_close_to_tell": 2}, "on_each_pair's_order": {"agree": 4, "disagree": 0, "too_close_to_tell": 2}, "mean_difference": -0.0225, "mean_absolute_difference_as_percent_of_the_mean_size": 68.4, "mean_absolute_difference_in_changes_between_members_as_percent_of_their_mean_size": 77.6}, "RPBE against r²SCAN+rVV10": {"on_each_member's_sign": {"agree": 2, "disagree": 0, "too_close_to_tell": 2}, "on_each_pair's_order": {"agree": 4, "disagree": 0, "too_close_to_tell": 2}, "mean_difference": 0.015, "mean_absolute_difference_as_percent_of_the_mean_size": 45.6, "mean_absolute_difference_in_changes_between_members_as_percent_of_their_mean_size": 59.8}}}, {"quantity": "the atom's binding energy in the deepest minimum that was found at the opening with the sheet's atoms in their places, from the free atom (positive where it binds), in eV", "methods_and_checks": ["Plane-wave PAW DFT in our DFT code, on a neutral, free-standing sheet. r²SCAN+rVV10 (in TaS₂ and NbS₂, rev-vdW-DF2) relaxed the minima and paths, which the learned potential PET-MAD-S 1.6 proposed, and the other functionals are single points at its structures. The barriers are unchecked, as we found no measured one for a metal's passage through a known opening. Against related measurements, mostly on supported sheets or bulk crystals, r²SCAN+rVV10 missed two of our marks. Taking a top under the free atom's energy plus 0.3 eV as passable, it gave 4 of 5 reported outcomes (3 of them inferred with DFT's help), but not the only one that was blocked, Au at bilayer silica. For K on graphene it gave a binding 46% (0.46 eV) stronger, and a height just over 7% lower, than those on graphite, against marks of 25% and 7%. It met our marks on 6 bond lengths in graphene's holes (1.2% off on average; 4 are EXAFS fits of N-doped carbon powders) and on adatoms' sites and magnetism (5 of 6 right, but not Co's site). The search can miss a lower path or minimum. A second one, with other random starts and twice the effort, moved 5 of 58 random cases' barriers by over 0.1 eV: one down by 0.4 eV (53%), and four up by 8 to 14%. Another learned potential led DFT to a barrier over 0.1 eV lower in 2 of 27 (by 4 to 5%), and to such a deeper minimum in 1 of 28 (by 7% of its binding). Cells about twice as large moved 10 barriers by 0.05 eV on average (1.5% of their mean, but 45% of the smallest), and their binding energies by up to 7%, though the cases that depend most on the k-mesh weren't among them. In 4 cases VASP, on the same structures, differed by up to 0.02 eV in the barrier (at most 8%) and up to 0.13 eV in the binding energy (29% of that one)."], "members": [{"member": "monolayer 1H-MoSe₂", "r²SCAN+rVV10": 12.13, "HSE06+rVV10": 12.6, "rev-vdW-DF2": 12.64, "RPBE": 11.39}, {"member": "monolayer 1H-MoS₂", "r²SCAN+rVV10": 13.54, "HSE06+rVV10": 14.28, "rev-vdW-DF2": 13.93, "RPBE": 12.63}, {"member": "monolayer 1H-MoTe₂", "r²SCAN+rVV10": 9.87, "HSE06+rVV10": 10.08, "rev-vdW-DF2": 10.58, "RPBE": 9.42}, {"member": "monolayer 1H-TaS₂", "rev-vdW-DF2": 11.71, "r²SCAN+rVV10": 11.17, "RPBE": 10.58}, {"member": "monolayer 1H-WSe₂", "r²SCAN+rVV10": 11.99, "HSE06+rVV10": 12.59, "rev-vdW-DF2": 12.41, "RPBE": 11.18}, {"member": "monolayer 1H-WS₂", "r²SCAN+rVV10": 13.1, "HSE06+rVV10": 13.76, "rev-vdW-DF2": 13.55, "RPBE": 12.24}, {"member": "monolayer 1T-PtSe₂", "note": "The finer k-mesh moved r²SCAN+rVV10's binding energy from 8.49 to 8.87 eV, so it probably depends on the cell's size too.", "r²SCAN+rVV10": 8.87, "HSE06+rVV10": 9.06, "rev-vdW-DF2": 8.79, "RPBE": 7.78}], "agreement": {"margin": 0.1, "all methods": {"on_each_member's_sign": {"agree": 7, "disagree": 0}, "on_each_pair's_order": {"agree": 20, "disagree": 0, "too_close_to_tell": 1}}, "rev-vdW-DF2 against r²SCAN+rVV10": {"on_each_member's_sign": {"agree": 7, "disagree": 0}, "on_each_pair's_order": {"agree": 21, "disagree": 0}, "mean_difference": 0.42, "mean_absolute_difference_as_percent_of_the_mean_size": 3.8, "mean_absolute_difference_in_changes_between_members_as_percent_of_their_mean_size": 12.9}, "RPBE against r²SCAN+rVV10": {"on_each_member's_sign": {"agree": 7, "disagree": 0}, "on_each_pair's_order": {"agree": 21, "disagree": 0}, "mean_difference": -0.779, "mean_absolute_difference_as_percent_of_the_mean_size": 6.8, "mean_absolute_difference_in_changes_between_members_as_percent_of_their_mean_size": 12.5}, "HSE06+rVV10 against r²SCAN+rVV10": {"on_each_member's_sign": {"agree": 6, "disagree": 0}, "on_each_pair's_order": {"agree": 14, "disagree": 0, "too_close_to_tell": 1}, "mean_difference": 0.478, "mean_absolute_difference_as_percent_of_the_mean_size": 4.1, "mean_absolute_difference_in_changes_between_members_as_percent_of_their_mean_size": 12.7}}}]}